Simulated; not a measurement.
{"formula": "K2SnBr6", "space_group": "P2_1/c", "property": "electric field gradients and quadrupole couplings", "method": {"name": "r²SCAN+rVV10", "program": "dft", "known_error": "In our tests on 74 crystals, 83 quadrupole couplings of various elements lay typically 10% from the measured ones, and within 25% four times in five, though small ones can be far off."}, "notes": ["The gradients are for atoms at rest. Vzz is the tensor's principal value of largest size. A coupling is the size of eQVzz/h, for the isotope's tabulated quadrupole moment Q (Stone, IAEA, INDC(NDS)-0833, 2021). A site's number counts its element's sites in the structure's order.", "Spin–orbit coupling is left out, which can move the gradients at and beside Sn. In our tests it moved some heavy elements' by next to nothing, and Bi's in Bi₂Se₃ by over half.", "The remaining notes are on the crystal's structure and ground state.", "The gap of a halide in r²SCAN+rVV10 is typically 25 to 35% too narrow, by our tests."], "caution": "Some of these results are doubtful; see the notes after them.", "structure": {"cell": {"a": 7.323, "b": 7.514, "c": 12.715, "beta": 124.64}, "sites": [["K", "4e", 0.2707, 0.0627, 0.7513], ["Sn", "2a", 0, 0, 0], ["Br", "4e", 0.1777, 0.0023, 0.2458], ["Br", "4e", 0.2286, 0.7123, 0.0296], ["Br", "4e", 0.3253, 0.2001, 0.0362]], "relaxed_in": "r²SCAN+rVV10", "starting_structure": "a calculated one from the Materials Project"}, "values": {"sites": {"K": {"Vzz_1e21_V_per_m2": 0.52, "asymmetry": 0.83, "isotope": "39K", "quadrupole_coupling_size_MHz": 0.758, "highest_NQR_line_MHz": 0.42}, "Sn": {"Vzz_1e21_V_per_m2": -0.88, "asymmetry": 0.32}, "Br1": {"Vzz_1e21_V_per_m2": 36.6, "asymmetry": 0.04, "Vzz_axis": "towards a neighbouring Sn", "isotope": "79Br", "quadrupole_coupling_size_MHz": 273, "highest_NQR_line_MHz": 137}, "Br2": {"Vzz_1e21_V_per_m2": 35.9, "asymmetry": 0.08, "Vzz_axis": "towards a neighbouring Sn", "isotope": "79Br", "quadrupole_coupling_size_MHz": 268, "highest_NQR_line_MHz": 134}, "Br3": {"Vzz_1e21_V_per_m2": 35.5, "asymmetry": 0.06, "Vzz_axis": "towards a neighbouring Sn", "isotope": "79Br", "quadrupole_coupling_size_MHz": 265, "highest_NQR_line_MHz": 133}}}, "ground_state": {"method": "r²SCAN+rVV10", "program": "dft", "energy_above_hull_meV_per_atom": 0, "magnetic_order": "none"}, "notes_on_the_results": {"notes": ["By Löwdin's projections, Br1's p orbital along the axis of Vzz holds 1.57 electrons, and the two across it 1.94 each on average; Br2's p orbital along the axis of Vzz holds 1.58 electrons, and the two across it 1.94 each on average; Br3's p orbital along the axis of Vzz holds 1.58 electrons, and the two across it 1.94 each on average. These counts move charge from anions to cations, so they compare only between sites with like neighbours, and to about 0.03 electron. In our tests such counts followed large changes of a gradient, but not always those of about 10%.", "Where the asymmetry is near 1, Vzz's sign and axis say little."]}, "run_times": {"this_property": ["r²SCAN+rVV10 single point with electric field gradients (18 atoms, 72 k-points): 13 s on 16 vCPUs (AMD EPYC).", "r²SCAN+rVV10 single point (18 atoms, 72 k-points): 19 s on 16 vCPUs (AMD EPYC).", "Together these used 8.5 vCPU-minutes."]}}